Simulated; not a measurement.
{"formula": "V3Si2O8", "space_group": "Pc", "property": "electric field gradients and quadrupole couplings", "method": {"name": "r²SCAN+U (U = 1 eV on V)", "program": "dft", "known_error": "In our tests on 74 crystals, none a known magnet or with a U, 83 quadrupole couplings lay typically 10% from the measured ones, but small ones can be far off, and in four salts with nearly degenerate d orbitals Fe's Mössbauer splittings were mostly 1.6 to 3 times too large."}, "notes": ["The gradients are for atoms at rest. Vzz is the tensor's principal value of largest size. A coupling is the size of eQVzz/h, for the isotope's tabulated quadrupole moment Q (Stone, IAEA, INDC(NDS)-0833, 2021). A site's number counts its element's sites in the structure's order.", "The gradients are those of the magnetic state, whose order, uneven filling of the orbitals or slight distortion can give a site a gradient or an asymmetry that the structure's symmetry forbids. Where it makes a site's atoms differ, the largest is given. An NQR line leaves out the hyperfine field of that order, which would split it.", "The remaining notes are on the crystal's structure and ground state.", "In our tests on oxides, the gap in r²SCAN with a U missed measured ones by 0.5 eV on average, and was about as often too wide as too narrow.", "r²SCAN+U can choose the wrong magnetic order, or give one to a crystal that really has none.", "With a U, an order of the d orbitals can distort a crystal far more than it really does."], "caution": "Some of these results are doubtful; see the notes after them.", "values": {"sites": {"V1": {"Vzz_1e21_V_per_m2": -6.12, "asymmetry": 0.71, "Vzz_axis": "at 70° to its shortest bond (to O)", "isotope": "51V", "quadrupole_coupling_size_MHz": 7.69, "highest_NQR_line_MHz": 1.56}, "V2": {"Vzz_1e21_V_per_m2": -3.96, "asymmetry": 0.78, "Vzz_axis": "towards a neighbouring O", "isotope": "51V", "quadrupole_coupling_size_MHz": 4.97, "highest_NQR_line_MHz": 0.996}, "V3": {"Vzz_1e21_V_per_m2": -5.27, "asymmetry": 0.55, "Vzz_axis": "towards a neighbouring O", "isotope": "51V", "quadrupole_coupling_size_MHz": 6.63, "highest_NQR_line_MHz": 1.38}, "Si1": {"Vzz_1e21_V_per_m2": 1.97, "asymmetry": 0.62}, "Si2": {"Vzz_1e21_V_per_m2": 2.2, "asymmetry": 0.33}, "O1": {"Vzz_1e21_V_per_m2": 6.94, "asymmetry": 0.9, "isotope": "17O", "quadrupole_coupling_size_MHz": 4.3, "highest_NQR_line_MHz": 1.16}, "O2": {"Vzz_1e21_V_per_m2": 6.39, "asymmetry": 0.71, "isotope": "17O", "quadrupole_coupling_size_MHz": 3.95, "highest_NQR_line_MHz": 1.1}, "O3": {"Vzz_1e21_V_per_m2": 6.59, "asymmetry": 0.24, "isotope": "17O", "quadrupole_coupling_size_MHz": 4.08, "highest_NQR_line_MHz": 1.21}, "O4": {"Vzz_1e21_V_per_m2": 6.89, "asymmetry": 0.2, "isotope": "17O", "quadrupole_coupling_size_MHz": 4.26, "highest_NQR_line_MHz": 1.27}, "O5": {"Vzz_1e21_V_per_m2": 6.83, "asymmetry": 0.76, "isotope": "17O", "quadrupole_coupling_size_MHz": 4.23, "highest_NQR_line_MHz": 1.16}, "O6": {"Vzz_1e21_V_per_m2": -6.88, "asymmetry": 1.0, "isotope": "17O", "quadrupole_coupling_size_MHz": 4.26, "highest_NQR_line_MHz": 1.13}, "O7": {"Vzz_1e21_V_per_m2": 6.05, "asymmetry": 0.88, "isotope": "17O", "quadrupole_coupling_size_MHz": 3.74, "highest_NQR_line_MHz": 1.01}, "O8": {"Vzz_1e21_V_per_m2": 6.15, "asymmetry": 0.8, "isotope": "17O", "quadrupole_coupling_size_MHz": 3.81, "highest_NQR_line_MHz": 1.04}}}, "structure": {"cell": {"a": 6.258, "b": 8.033, "c": 5.877, "beta": 117.11}, "sites": [["V", "2a", 0, 0.0003, 0], ["V", "2a", 0.2698, 0.2537, 0.3781], ["V", "2a", 0.5235, 0.4975, 0.2573], ["Si", "2a", 0.012, 0.3614, 0.7508], ["Si", "2a", 0.5136, 0.135, 0.0011], ["O", "2a", 0.0246, 0.2456, 0.5284], ["O", "2a", 0.0277, 0.2455, 0.9855], ["O", "2a", 0.2493, 0.4912, 0.867], ["O", "2a", 0.275, 0.0038, 0.8875], ["O", "2a", 0.5043, 0.2501, 0.7708], ["O", "2a", 0.5088, 0.2478, 0.228], ["O", "2a", 0.7586, 0.022, 0.1228], ["O", "2a", 0.7694, 0.4737, 0.6337]], "relaxed_in": "r²SCAN+U (U = 1 eV on V)", "starting_structure": "a calculated one from the Alexandria database"}, "ground_state": {"method": "r²SCAN+U", "program": "dft", "energy_above_hull_meV_per_atom": 26, "magnetic_order": "antiferromagnetic"}, "notes_on_the_results": {"notes": ["By Löwdin's projections, V1's d orbitals hold 3.28 electrons, and dxy + dx²−y² − (dxz + dyz)/2 − dz² is −0.61, with z along the axis of Vzz; V2's d orbitals hold 3.46 electrons, and dxy + dx²−y² − (dxz + dyz)/2 − dz² is −0.21, with z along the axis of Vzz; V3's d orbitals hold 3.35 electrons, and dxy + dx²−y² − (dxz + dyz)/2 − dz² is −0.50, with z along the axis of Vzz. These counts move charge from anions to cations, so they compare only between sites with like neighbours, and to about 0.03 electron. A positive imbalance makes Vzz more positive, but uneven p orbitals, which aren't counted, often outweigh it.", "Where the asymmetry is near 1, Vzz's sign and axis say little.", "The remaining notes are on the crystal's structure and ground state.", "The crystal's relaxation began in space group Cmce with 26 atoms in the primitive cell, and didn't keep that symmetry.", "The electrons with a U may settle in several states, and this is the lowest that a search found in this cell."]}, "run_times": {"this_property": ["r²SCAN+U single point with electric field gradients (26 atoms, 168 k-points, spin-polarised): 1.9 min on 16 vCPUs (AMD EPYC).", "r²SCAN+U single point (26 atoms, 168 k-points, spin-polarised): 2.4 min on 16 vCPUs (AMD EPYC).", "Together these used 69 vCPU-minutes."]}}